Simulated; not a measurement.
{"formula": "Sb2O5", "space_group": "C2/c", "property": "relaxed structure and ground state", "method": {"name": "vdW-DF3-opt2", "program": "VASP 6.6.1", "in_general": "The crystal is relaxed with density functional theory in VASP, a plane-wave PAW code, using vdW-DF3-opt2, a nonlocal van der Waals functional, with spin. DFT starts from a learned potential's guess (PET-MAD or PET-OMat) where that lies near the starting structure, and from the starting structure too where the guess goes far. A few collinear magnetic orders are tried wherever a moment survives, and the relaxation keeps the starting symmetry unless such an order lowers it. All this is at 0 K, for perfectly ordered crystals, without zero-point energy, spin–orbit coupling or a Hubbard U. VASP gives the energies, forces and stresses, and our own optimiser moves the atoms and the cell, with the stress corrected for the finite cutoff.", "caveats": ["This is the usual monoclinic Sb₂O₅. An early report has it as cubic."]}, "structure": {"cell": {"a": 12.784, "b": 4.846, "c": 5.479, "beta": 103.75}, "sites": [["Sb", "8f", 0.1376, 0.2397, 0.2792], ["O", "4e", 0, 0.4246, 0.25], ["O", "8f", 0.1005, 0.09, 0.9446], ["O", "8f", 0.2025, 0.4189, 0.6244]], "relaxed_in": "vdW-DF3-opt2", "starting_structure": "a measured one from the Crystallography Open Database", "before_relaxation": {"space_group": "C2/c", "cell": {"a": 12.646, "b": 4.782, "c": 5.425, "beta": 103.91}, "sites": [["Sb", "8f", 0.1378, 0.2409, 0.2798], ["O", "4e", 0, 0.4194, 0.25], ["O", "8f", 0.1029, 0.0853, 0.949], ["O", "8f", 0.2029, 0.4201, 0.6248]]}}, "values": {"volume_Å3_per_atom": 11.77, "density_g_per_cm3": 6.52, "formation_energy_eV_per_atom": -1.363, "band_gap_eV": 0.59, "least_direct_gap_eV": 0.67, "magnetic_order": "none"}, "measured": ["Measured at an unlisted temperature: a = 12.646 Å, b = 4.782 Å, c = 5.425 Å and β = 103.91° (Jansen, Acta Crystallographica B, 1979; COD 9011205). The relaxed volume is 3.5% larger. In the measured cell, the relaxed fractional coordinates put every atom within 0.05 Å of its measured place."], "notes_on_the_results": {"notes": ["Relaxed Sb₂O₅: space group C2/c, 14 atoms in the primitive cell, 11.77 Å³ per atom, 6.52 g/cm³", "Neighbours: Sb has 6 O at 1.92 to 2.13 Å [SbO₆ octahedron, uneven bonds, angles 77 to 96°]. O1 has 2 Sb at 1.95 Å (125° apart). O2 has 2 Sb at 1.92 and 1.95 Å (136° apart). O3 has 3 Sb (1 at 2.07, 1 at 2.12 and 1 at 2.13 Å). The shortest Sb–Sb distance is 3.29 Å.", "Formation energy: −1.363 eV per atom, from rhombohedral Sb (space group R-3m) and O₂ molecules.", "Magnetism: no moments survive from a start with parallel spins.", "Band gap (vdW-DF3-opt2): 0.59 eV, indirect, from a point near k = (0.28, 0, −0.15) to Γ. At their nearest, the two edges' k-points lie 0.20 Å⁻¹ apart. The least direct gap is 0.67 eV, at Γ. Here k is in the reciprocal axes of the conventional cell."]}, "run_times": {"this_calculation": ["VASP, vdW-DF3-opt2 single point, 2 runs (14 atoms): 75 s (36 k-points, spin-polarised, light settings) and 2.0 min (120 k-points) on 16 vCPUs (Intel Xeon).", "The learned potential PET-OMat, finite-difference Hessian to precondition DFT's relaxation (14 atoms): 15 s on 4 vCPUs (AMD EPYC).", "VASP, vdW-DF3-opt2 relaxation (14 atoms, 60 k-points, 3 steps): 2.4 min on 16 vCPUs (AMD EPYC).", "VASP, vdW-DF3-opt2 single point with band energies (14 atoms, 120 k-points, bands at 233 k-points): 10 min on 16 vCPUs (AMD EPYC).", "Together these used 4.2 vCPU-hours."]}}